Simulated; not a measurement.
{"subject": "A step of wet etching: the Si–O bond of Si(NH₂)(OH)₂–OSiH₃, attacked in water by HF with HCl, with 3 further water molecules", "context": "The cluster is a free molecule that stands for one site of silicon oxynitride, with no lattice to hold it. The etchant is met in HF–HCl cleans. Clusters and etchants are crossed systematically, so this needn't be a workable etch, and one step's rate isn't a film's etch rate.", "cluster_smiles": "N[Si:1](O)(O)[O:2][SiH3]", "etchant_smiles": "[FH:3].Cl", "numbered_atoms": "1 is the centre, 2 leaves it, and 3 or an atom like it attacks. Protons on N, O, S and halogens are free to move, so the names are of the starting forms.", "total_charge": 0, "method": {"search": "A learned potential (OrbMol-v2), with a correction for the solvent that we fitted to DFT, searched at random for the complexes, intermediates and saddles, with protons passing directly or by way of the other molecules. It kept only paths on which the named etchant breaks the named bond, though a water may bind the centre too, and which leave the cluster's other bonds whole. So an attack by another of the molecules, on another bond or on a capping group may be faster. Most of that search ran on a quicker network that we taught to copy the potential, which then refined the lowest. All structures are closed shells, so no path by way of radicals, or of the solid's own electrons and holes, was searched.", "structures_and_vibrations": "B3LYP-D4 in PySCF, in a C-PCM continuum of water with SMD's radii (but at least 2 Å for metals), then converged the lowest candidates, followed each saddle downhill to both its ends by relaxations in short steps, and gave the vibrations, by differences of its forces. Its basis is def2-SVP on H to F, and def2-TZVP on heavier atoms without the main groups' f functions, with diffuse functions on N, chalcogens and halogens. Every structure, vibration and energy here is from DFT or beyond. ", "energies": "Final energies are single points by PySCF, in the def2-TZVPD basis with density fitting, in SMD's continuum of water at 25 °C, with SMD18's radii for Br and I and at least 2 Å for each metal. Elements past Kr have def2's scalar-relativistic core potentials, and there is no other relativity, no spin–orbit coupling and no counterpoise correction. The second continuum is C-PCM, with 1.2 times the van der Waals radii (1.32 Å for H, and at least 2.4 Å for metals) and no surface tensions. The values in a vacuum are on the same structures. There most ions with two or more negative charges don't bind their last electrons, which only the basis holds in. CCSD(T) is a composite estimate of its basis limit in a vacuum, with ωB97M-V's solvation energy added: Hartree–Fock in quadruple zeta, MP2's correlation extrapolated from triple and quadruple zeta (both by PySCF), and Psi4's DLPNO-CCSD(T) less its local MP2 in triple zeta, with its normal cut-offs, but for a tight one on pairs and looser ones on triples. The bases are jun-cc-pV(n+d)Z for H, B to F and Al to Cl, cc-pwCVnZ for the d block, and aug-cc-pwCVnZ less its highest diffuse shell for the heavier p block, with core potentials from Cu on. The d block's outer cores and the heavier p block's d shells are correlated, and other cores are frozen. On 14 small reactions of ours, the local approximation was 0.014 eV (0.6% of their mean size) from canonical CCSD(T) on average, and at most 0.04 eV (3%), and bound every complex a little too weakly.", "charges_and_bond_orders": "Charges, Wiberg's bond orders (both in intrinsic atomic orbitals) and frontier levels are ωB97M-V's in SMD. Atoms are numbered by their lines in that point's own structure, and angles are in degrees.", "free_energies": "A free energy adds to each method's energy the zero-point and thermal terms of a rigid rotor and harmonic oscillator, with Grimme's free-rotor entropy for soft modes, at 1 mol/L. Each state is the lowest arrangement that was found for it, with no symmetry number or entropy of conformers, so values are for one bond. Changes of conformer and of hydrogen bonds, the moves of protons away from an intermediate's centre or within the reactants' and products' complexes, and a metal's uptake of water are all taken to be fast.", "barriers_and_rates": "The barrier is the largest rise in free energy along the path, from the separate reactants, their complex, or any intermediate that is reached before that rise's top. B3LYP-D4, with estimated thermal terms, judges which minima off the path are so reached. But where such a minimum seemed deep enough to raise the barrier, and its way in lay within about 30 kJ/mol of that top, ωB97M-V at 25 °C settles it for all methods. Every method's barrier is along the path that is lowest by ωB97M-V, which needn't be its own lowest. Rates are Eyring's, with no tunnelling or recrossing. The continuum is that of pure water at 25 °C at every temperature, which is a rough stand-in for a hot or concentrated bath, and its own entropy is counted in the energy. Bringing molecules together costs a gas's entropy here, so a barrier from the separate reactants probably grows too fast with temperature, by roughly 15 kJ/mol in 100 K, and these rates give no reliable activation energy."}, "known_errors": "These calculations missed their check against measurements, in every method. On 31 measured rates of molecules in water, ωB97M-V's barriers are 13 kJ/mol (17%) off on average, which is over a hundredfold in rate. It orders 49 of 53 clearly different pairs of molecules' rates rightly, but its differences are about as far off as the measured ones are large. Against 19 etch rates of Si, Ge and their compounds, each taken as one site's barrier, it's 27 kJ/mol (30%) off, and orders only 16 of 21 clear pairs rightly, so it doesn't predict selectivities. Its 22 activation energies are 30 kJ/mol (51%) too low on average. No molecule tested an oxidation, fluoride's attack on Si, or any bond of Si or Ge but Si–O, and nothing tested HfO₂, ZrO₂, a low-k film or any III–V compound but AlN. For Si–O bonds, ωB97M-V's barriers are 13 kJ/mol (19%) too high on average for four methylsiloxanes with H₃O⁺ and OH⁻, but 30 (30%) too low against six etch rates of silica. In our own tests, three new searches in place of the one, with an earlier and less thorough way of following them up, moved 102 barriers by 4 kJ/mol (6%) on average, 13 of them by over 10, and by at most 26. Converging and vibrating the structures again in a triple-zeta basis on every atom moved 21 smaller cases' barriers by 1.2 kJ/mol (1.4%) on average, and by at most 4. The forces leave out the grid's response. Adding it, on a finer grid, moved 34 structures' free energies by 0.3 kJ/mol on average (0.4% of a typical barrier), and by at most 3.", "separate_reactants": {"about": "The zero of every level is the cluster alone at 1 mol/L, and the etchant together with its waters at 1 mol/L, each in the continuum. That leaves out the coming together of Cl⁻, H₃O⁺ and HF from a dilute bath, whose free energy is +45 kJ/mol by ωB97M-V at 1 mol/L, from three waters round each.", "cluster": {"centre": "Si2", "centre's_charge": 1.91, "centre's_neighbours": [{"atoms": "Si2–O5", "group": "O(Si), which leaves", "length_ang": 1.635, "bond_order": 0.7, "charge": -1.03, "hydrogen_bonds_accepted": 0}, {"atoms": "Si2–N1", "group": "NH₂", "length_ang": 1.692, "bond_order": 0.83, "charge": -1.07, "hydrogen_bonds_accepted": 0, "angle_from_the_leaving_atom": 117}, {"atoms": "Si2–O3", "group": "OH", "length_ang": 1.646, "bond_order": 0.73, "charge": -0.92, "hydrogen_bonds_accepted": 0, "angle_from_the_leaving_atom": 103}, {"atoms": "Si2–O4", "group": "OH", "length_ang": 1.642, "bond_order": 0.74, "charge": -0.92, "hydrogen_bonds_accepted": 0, "angle_from_the_leaving_atom": 107}], "highest_filled_eV": -10.074, "lowest_empty_eV": 0.682}, "etchant_with_its_waters": {"molecules": "Cl⁻ + HF + H₃O⁺ + 2 H₂O", "highest_filled_eV": -9.801, "imaginary_modes_counted_as_real_per_cm": ["38i"]}}, "mechanism": "associative: the centre takes a new group, and the bond breaks afterwards", "lowest_path_found": [{"point": "the reactants' complex", "molecules": "Si₂H₈NO₃⁺ + HF + Cl⁻ + 3 H₂O", "free_energy_at_25_C_kJ_per_mol": {"ωB97M-V": -28.6, "PBE0-D3(BJ)": -31.2, "r²SCAN-D4": -29.0, "LC-ωPBE-D3(BJ)": -25.9, "ωB97M-V in C-PCM": -35.7}, "energy_without_thermal_terms_by_ωB97M-V_kJ_per_mol": -101.2, "centre": "Si2", "centre's_charge": 1.95, "centre's_neighbours": [{"atoms": "Si2–O5", "group": "O(Si), which leaves", "length_ang": 1.6, "bond_order": 0.78, "charge": -1.01, "hydrogen_bonds_accepted": 0}, {"atoms": "Si2–N1", "group": "NH₃", "length_ang": 1.825, "bond_order": 0.54, "charge": -0.81, "hydrogen_bonds_accepted": 0, "angle_from_the_leaving_atom": 105}, {"atoms": "Si2–O3", "group": "OH", "length_ang": 1.608, "bond_order": 0.82, "charge": -0.92, "hydrogen_bonds_accepted": 0, "angle_from_the_leaving_atom": 111}, {"atoms": "Si2–O4", "group": "OH", "length_ang": 1.613, "bond_order": 0.81, "charge": -0.92, "hydrogen_bonds_accepted": 0, "angle_from_the_leaving_atom": 110}]}, {"point": "saddle 1", "what": "Between the two ends of its descents, Si2–F7 forms.", "unstable_mode_per_cm": "174i", "that_mode_mostly_changes": ["Si2–F7"], "free_energy_at_25_C_kJ_per_mol": {"ωB97M-V": -15.4, "PBE0-D3(BJ)": -9.7, "r²SCAN-D4": -15.8, "LC-ωPBE-D3(BJ)": -11.3, "ωB97M-V in C-PCM": -17.4}, "energy_without_thermal_terms_by_ωB97M-V_kJ_per_mol": -87.0, "centre": "Si2", "centre's_charge": 1.92, "centre's_neighbours": [{"atoms": "Si2–O5", "group": "O(Si), which leaves", "length_ang": 1.612, "bond_order": 0.75, "charge": -1.01, "hydrogen_bonds_accepted": 0}, {"atoms": "Si2–N1", "group": "NH₃", "length_ang": 1.858, "bond_order": 0.51, "charge": -0.78, "hydrogen_bonds_accepted": 0, "angle_from_the_leaving_atom": 98}, {"atoms": "Si2–O3", "group": "OH", "length_ang": 1.613, "bond_order": 0.8, "charge": -0.92, "hydrogen_bonds_accepted": 0, "angle_from_the_leaving_atom": 117}, {"atoms": "Si2–O4", "group": "OH", "length_ang": 1.627, "bond_order": 0.78, "charge": -0.9, "hydrogen_bonds_accepted": 0, "angle_from_the_leaving_atom": 120}, {"atoms": "Si2–F7", "group": "F", "length_ang": 2.407, "bond_order": 0.14, "charge": -0.62, "hydrogen_bonds_accepted": 1, "angle_from_the_leaving_atom": 82}]}, {"point": "intermediate 1", "what": "an adduct", "molecules": "Si₂H₈NO₃F + Cl⁻ + H₃O⁺ + 2 H₂O", "free_energy_at_25_C_kJ_per_mol": {"ωB97M-V": -51.9, "PBE0-D3(BJ)": -48.6, "r²SCAN-D4": -53.4, "LC-ωPBE-D3(BJ)": -48.0, "ωB97M-V in C-PCM": -53.6}, "energy_without_thermal_terms_by_ωB97M-V_kJ_per_mol": -142.0, "centre": "Si2", "centre's_charge": 1.91, "centre's_neighbours": [{"atoms": "Si2–O5", "group": "O(Si), which leaves", "length_ang": 1.654, "bond_order": 0.69, "charge": -1.03, "hydrogen_bonds_accepted": 0}, {"atoms": "Si2–N1", "group": "NH₃", "length_ang": 1.937, "bond_order": 0.45, "charge": -0.77, "hydrogen_bonds_accepted": 0, "angle_from_the_leaving_atom": 88}, {"atoms": "Si2–O3", "group": "OH", "length_ang": 1.671, "bond_order": 0.7, "charge": -0.88, "hydrogen_bonds_accepted": 1, "angle_from_the_leaving_atom": 120}, {"atoms": "Si2–O4", "group": "OH", "length_ang": 1.687, "bond_order": 0.66, "charge": -0.86, "hydrogen_bonds_accepted": 1, "angle_from_the_leaving_atom": 119}, {"atoms": "Si2–F7", "group": "F", "length_ang": 1.709, "bond_order": 0.51, "charge": -0.63, "hydrogen_bonds_accepted": 0, "angle_from_the_leaving_atom": 93}]}, {"point": "saddle 2", "what": "Between the two ends of its descents, H22 moves from O11 to O5.", "unstable_mode_per_cm": "557i", "that_mode_mostly_changes": ["O5–H22", "O11–H22"], "free_energy_at_25_C_kJ_per_mol": {"ωB97M-V": -28.9, "PBE0-D3(BJ)": -22.3, "r²SCAN-D4": -30.0, "LC-ωPBE-D3(BJ)": -25.3, "ωB97M-V in C-PCM": -30.3}, "energy_without_thermal_terms_by_ωB97M-V_kJ_per_mol": -100.6, "centre": "Si2", "centre's_charge": 1.91, "centre's_neighbours": [{"atoms": "Si2–O5", "group": "O(Si), which leaves", "length_ang": 1.825, "bond_order": 0.47, "charge": -0.9, "hydrogen_bonds_accepted": 1}, {"atoms": "Si2–N1", "group": "NH₃", "length_ang": 1.939, "bond_order": 0.45, "charge": -0.76, "hydrogen_bonds_accepted": 0, "angle_from_the_leaving_atom": 176}, {"atoms": "Si2–O3", "group": "OH", "length_ang": 1.642, "bond_order": 0.76, "charge": -0.94, "hydrogen_bonds_accepted": 0, "angle_from_the_leaving_atom": 93}, {"atoms": "Si2–O4", "group": "OH", "length_ang": 1.639, "bond_order": 0.77, "charge": -0.94, "hydrogen_bonds_accepted": 0, "angle_from_the_leaving_atom": 94}, {"atoms": "Si2–F7", "group": "F", "length_ang": 1.644, "bond_order": 0.56, "charge": -0.59, "hydrogen_bonds_accepted": 0, "angle_from_the_leaving_atom": 89}], "other_changing_bonds": [{"atoms": "O5–H22", "length_ang": 1.21, "bond_order": 0.41}, {"atoms": "O11–H22", "length_ang": 1.207, "bond_order": 0.42}]}, {"point": "intermediate 2", "what": "an adduct", "molecules": "Si₂H₉NO₃F⁺ + Cl⁻ + 3 H₂O", "free_energy_at_25_C_kJ_per_mol": {"ωB97M-V": -29.1, "PBE0-D3(BJ)": -21.5, "r²SCAN-D4": -27.6, "LC-ωPBE-D3(BJ)": -24.6, "ωB97M-V in C-PCM": -27.5}, "energy_without_thermal_terms_by_ωB97M-V_kJ_per_mol": -108.5, "centre": "Si2", "centre's_charge": 1.92, "centre's_neighbours": [{"atoms": "Si2–O5", "group": "OH(Si), which leaves", "length_ang": 1.861, "bond_order": 0.44, "charge": -0.86, "hydrogen_bonds_accepted": 0}, {"atoms": "Si2–N1", "group": "NH₃", "length_ang": 1.916, "bond_order": 0.47, "charge": -0.77, "hydrogen_bonds_accepted": 0, "angle_from_the_leaving_atom": 176}, {"atoms": "Si2–O3", "group": "OH", "length_ang": 1.645, "bond_order": 0.75, "charge": -0.91, "hydrogen_bonds_accepted": 0, "angle_from_the_leaving_atom": 92}, {"atoms": "Si2–O4", "group": "OH", "length_ang": 1.635, "bond_order": 0.76, "charge": -0.91, "hydrogen_bonds_accepted": 1, "angle_from_the_leaving_atom": 93}, {"atoms": "Si2–F7", "group": "F", "length_ang": 1.634, "bond_order": 0.58, "charge": -0.58, "hydrogen_bonds_accepted": 0, "angle_from_the_leaving_atom": 87}]}, {"point": "saddle 3", "what": "Between the two ends of its descents, Si2–O5 breaks.", "unstable_mode_per_cm": "156i", "that_mode_mostly_changes": ["Si2–O5"], "free_energy_at_25_C_kJ_per_mol": {"ωB97M-V": -16.0, "PBE0-D3(BJ)": -4.8, "r²SCAN-D4": -10.5, "LC-ωPBE-D3(BJ)": -5.2, "ωB97M-V in C-PCM": -22.5}, "energy_without_thermal_terms_by_ωB97M-V_kJ_per_mol": -94.2, "centre": "Si2", "centre's_charge": 1.94, "centre's_neighbours": [{"atoms": "Si2–O5", "group": "OH(Si), which leaves", "length_ang": 2.27, "bond_order": 0.22, "charge": -0.86, "hydrogen_bonds_accepted": 0}, {"atoms": "Si2–N1", "group": "NH₃", "length_ang": 1.861, "bond_order": 0.52, "charge": -0.79, "hydrogen_bonds_accepted": 0, "angle_from_the_leaving_atom": 175}, {"atoms": "Si2–O3", "group": "OH", "length_ang": 1.617, "bond_order": 0.78, "charge": -0.93, "hydrogen_bonds_accepted": 0, "angle_from_the_leaving_atom": 85}, {"atoms": "Si2–O4", "group": "OH", "length_ang": 1.608, "bond_order": 0.83, "charge": -0.92, "hydrogen_bonds_accepted": 0, "angle_from_the_leaving_atom": 86}, {"atoms": "Si2–F7", "group": "F", "length_ang": 1.61, "bond_order": 0.62, "charge": -0.57, "hydrogen_bonds_accepted": 0, "angle_from_the_leaving_atom": 80}]}, {"point": "the products' complex", "molecules": "SiH₆NO₃F + SiH₄O + Cl⁻ + H₃O⁺ + H₂O", "free_energy_at_25_C_kJ_per_mol": {"ωB97M-V": -37.6, "PBE0-D3(BJ)": -33.4, "r²SCAN-D4": -37.4, "LC-ωPBE-D3(BJ)": -34.7, "ωB97M-V in C-PCM": -35.8}, "energy_without_thermal_terms_by_ωB97M-V_kJ_per_mol": -125.2, "centre": "Si2", "centre's_charge": 1.91, "centre's_neighbours": [{"atoms": "Si2–O5", "group": "OH(Si), which leaves", "length_ang": 4.322, "bond_order": 0, "charge": -0.88, "hydrogen_bonds_accepted": 1}, {"atoms": "Si2–N1", "group": "NH₃", "length_ang": 1.938, "bond_order": 0.44, "charge": -0.77, "hydrogen_bonds_accepted": 0}, {"atoms": "Si2–O3", "group": "OH", "length_ang": 1.664, "bond_order": 0.71, "charge": -0.91, "hydrogen_bonds_accepted": 0}, {"atoms": "Si2–O4", "group": "OH", "length_ang": 1.666, "bond_order": 0.72, "charge": -0.92, "hydrogen_bonds_accepted": 0}, {"atoms": "Si2–F7", "group": "F", "length_ang": 1.708, "bond_order": 0.52, "charge": -0.64, "hydrogen_bonds_accepted": 0}, {"atoms": "Si2–O9", "group": "OH", "length_ang": 1.691, "bond_order": 0.64, "charge": -0.86, "hydrogen_bonds_accepted": 1}]}], "another_path": {"mechanism": "associative: the centre takes a new group, and the bond breaks afterwards", "points": ["the reactants' complex", "saddle 1", "intermediate 1", {"point": "held point 1", "what": "No lower saddle was found for this part, in which Si2–O5 breaks and H22 moves from O11 to O5. In its place this is the structure relaxed with Si2–O5 held apart, from which DFT falls to the bonded side when it's let go.", "force_left_on_that_bond_eV_per_ang": 0.03, "free_energy_at_25_C_kJ_per_mol": {"ωB97M-V": -10.0, "PBE0-D3(BJ)": -7.1, "r²SCAN-D4": -11.3, "LC-ωPBE-D3(BJ)": -3.5, "ωB97M-V in C-PCM": -14.4}, "energy_without_thermal_terms_by_ωB97M-V_kJ_per_mol": -81.5, "centre": "Si2", "centre's_charge": 2.0, "centre's_neighbours": [{"atoms": "Si2–O5", "group": "OH(Si), which leaves", "length_ang": 3.369, "bond_order": 0, "charge": -0.94, "hydrogen_bonds_accepted": 0}, {"atoms": "Si2–N1", "group": "NH₃", "length_ang": 1.831, "bond_order": 0.54, "charge": -0.8, "hydrogen_bonds_accepted": 0, "angle_from_the_leaving_atom": 168}, {"atoms": "Si2–O3", "group": "OH", "length_ang": 1.589, "bond_order": 0.86, "charge": -0.92, "hydrogen_bonds_accepted": 0, "angle_from_the_leaving_atom": 79}, {"atoms": "Si2–O4", "group": "OH", "length_ang": 1.583, "bond_order": 0.88, "charge": -0.93, "hydrogen_bonds_accepted": 0, "angle_from_the_leaving_atom": 80}, {"atoms": "Si2–F7", "group": "F", "length_ang": 1.598, "bond_order": 0.64, "charge": -0.57, "hydrogen_bonds_accepted": 0, "angle_from_the_leaving_atom": 69}]}, "the products' complex"]}, "net_reaction": {"about": "That bond's reaction with the neutral reagent, between separate molecules in the continuum with no explicit water, each at 1 mol/L but for water, which is pure. Against eight measured equilibria, ωB97M-V's net reactions are 28 kJ/mol (109%) too favourable for the four in which HF replaces a borate's OH, and 6 (47%) off on average for the rest. Against the NBS tables (Wagman et al., J. Phys. Chem. Ref. Data 11, Suppl. 2, 1982), ωB97M-V in SMD hydrates a lone HF 14 kJ/mol (43%) too weakly, and a water 4 kJ/mol (16%) too strongly, which by itself makes the side with HF too high.", "smiles": "F + N[Si](O)(O)O[SiH3] >> N[Si](O)(O)F + O[SiH3]", "free_energy_at_25_C_kJ_per_mol": {"ωB97M-V": -33.1, "PBE0-D3(BJ)": -31.2, "r²SCAN-D4": -35.5, "LC-ωPBE-D3(BJ)": -30.6, "CCSD(T)": -31.0, "ωB97M-V in C-PCM": -29.8}, "energy_without_thermal_terms_by_ωB97M-V_kJ_per_mol": -26.9}, "other_saddles_or_held_points": {"about": "These are the structures' own B3LYP-D4 energies, with no thermal terms, above the reactants' complex. None is on the paths above.", "list": [{"between": ["intermediate 1", "an adduct"], "is_a_saddle": true, "energy_kJ_per_mol": 41.8, "changing_bonds_ang": ["Si–O 2.31"]}, {"between": ["the products' complex", "an adduct"], "is_a_saddle": true, "energy_kJ_per_mol": 49.3, "changing_bonds_ang": ["Si–O 2.32"]}, {"between": ["an adduct", "an adduct"], "is_a_saddle": true, "energy_kJ_per_mol": 50.1, "changing_bonds_ang": ["O–H 1.22", "O–H 1.20", "O–H 1.02", "O–H 1.56"]}]}, "starts_in_the_search": 10949, "series": ["Si–OSiH₃, with OH or NH₂ on the centre, in which what changes is the number of NH₂ groups on the centre", "Si(NH₂)(OH)₂–OSiH₃ with each etchant"], "structures_ang": {"the separate cluster": ["N 1.015 1.491 1.122", "Si -0.299 0.729 0.376", "O -1.072 -0.232 1.466", "O -1.220 1.950 -0.220", "O 0.027 -0.289 -0.861", "Si 0.320 -1.846 -1.307", "H 1.499 2.260 0.663", "H 1.644 0.965 1.724", "H -1.303 0.148 2.327", "H -1.840 1.751 -0.938", "H -0.870 -2.689 -1.037", "H 0.619 -1.855 -2.758", "H 1.481 -2.383 -0.555"], "the reactants' complex": ["N -0.148 -1.113 0.987", "Si -0.758 -0.798 -0.703", "O -1.054 0.779 -0.809", "O 0.358 -1.395 -1.704", "O -2.109 -1.649 -0.813", "Si -3.728 -1.835 -1.095", "F -0.768 1.151 2.627", "Cl 2.951 0.209 -1.942", "O 1.312 1.997 1.770", "O 2.583 -0.331 1.113", "O 1.018 2.445 -0.929", "H 0.881 -0.934 1.070", "H -0.594 -0.490 1.686", "H 1.180 2.318 0.846", "H 1.217 -0.908 -1.836", "H -4.051 -1.330 -2.449", "H -4.033 -3.279 -0.997", "H -4.489 -1.077 -0.075", "H 0.970 3.261 -1.451", "H 1.877 1.193 1.654", "H -0.306 -2.083 1.289", "H 0.117 1.545 2.262", "H 2.864 -0.208 0.174", "H 3.305 -0.804 1.555", "H -0.318 1.450 -0.887", "H 1.721 1.886 -1.343"], "saddle 1": ["N 1.819 3.320 -0.455", "Si 1.374 1.701 0.340", "O -0.009 2.108 1.063", "O 2.698 1.622 1.281", "O 1.279 0.803 -0.995", "Si 1.254 -0.755 -1.563", "F 1.131 -0.455 1.384", "Cl -2.734 0.878 0.409", "O -2.957 -1.768 -1.348", "O -1.041 -1.219 1.871", "O -1.607 -3.326 0.445", "H 2.715 3.283 -0.957", "H 1.112 3.617 -1.140", "H -0.877 1.693 0.819", "H 2.737 0.831 1.844", "H 0.004 -1.434 -1.172", "H 1.312 -0.645 -3.040", "H 2.436 -1.502 -1.080", "H -2.132 -2.858 -0.255", "H 1.900 4.084 0.229", "H -2.897 -0.903 -0.882", "H -2.423 -1.652 -2.149", "H -1.657 -0.547 1.468", "H 0.020 -0.862 1.635", "H -2.229 -3.932 0.876", "H -1.228 -2.083 1.371"], "intermediate 1": ["N 1.608 0.581 0.025", "Si -0.222 1.132 -0.288", "O -0.530 0.732 1.305", "O -0.273 -0.038 -1.503", "O 0.349 2.638 -0.661", "Si -0.312 4.073 -1.136", "F -1.849 1.568 -0.576", "Cl 2.539 -2.605 0.722", "O -1.611 -3.032 0.639", "O 0.160 -2.572 -1.083", "O -0.042 -1.785 2.429", "H 2.029 1.135 0.778", "H 1.748 -0.410 0.282", "H -1.442 0.904 1.586", "H -1.095 -0.028 -2.018", "H -1.251 4.590 -0.110", "H 0.806 5.031 -1.302", "H -1.026 3.926 -2.427", "H 0.816 -2.064 2.038", "H -1.117 -2.634 1.410", "H 2.186 0.745 -0.806", "H -1.733 -3.971 0.852", "H -0.614 -2.826 -0.417", "H 1.014 -2.635 -0.538", "H 0.030 -1.587 -1.295", "H -0.169 -0.869 2.094"], "saddle 2": ["N 2.369 0.424 -2.353", "Si 0.912 0.008 -1.142", "O 1.975 -0.871 -0.252", "O 0.671 1.617 -0.947", "O -0.512 -0.450 -0.096", "Si -1.895 -1.304 -0.513", "F 0.167 -0.735 -2.406", "Cl -2.281 2.136 3.004", "O -1.671 2.590 -0.028", "O 1.156 -2.563 1.732", "O -0.279 0.078 2.251", "H 2.804 -0.418 -2.743", "H 2.067 0.998 -3.146", "H 1.627 -1.456 0.466", "H -0.175 1.928 -0.532", "H -2.645 -0.579 -1.560", "H -1.538 -2.662 -0.977", "H -2.694 -1.382 0.730", "H 0.602 0.452 2.427", "H -1.713 3.545 -0.190", "H -1.882 2.488 0.932", "H -0.391 -0.161 1.073", "H 0.484 -2.084 2.245", "H 3.114 0.946 -1.880", "H 0.683 -3.328 1.368", "H -0.954 0.782 2.534"], "intermediate 2": ["N 2.296 -0.231 -2.124", "Si 0.823 -0.672 -0.979", "O 1.904 -1.257 0.115", "O 0.333 0.887 -1.017", "O -0.623 -1.214 0.058", "Si -2.033 -2.019 -0.439", "F 0.259 -1.671 -2.142", "Cl -0.857 2.414 2.868", "O -1.981 1.667 0.042", "O 1.638 2.637 0.858", "O -0.562 -0.599 2.442", "H 2.869 -1.048 -2.363", "H 1.984 0.183 -3.009", "H 1.564 -1.695 0.909", "H -0.554 1.139 -0.629", "H -2.599 -1.310 -1.602", "H -1.701 -3.418 -0.774", "H -2.939 -1.954 0.726", "H 0.276 -0.884 2.840", "H -2.310 2.464 -0.402", "H -1.714 1.971 0.943", "H -0.590 -0.915 1.102", "H 1.293 2.074 0.137", "H 2.927 0.451 -1.690", "H 0.917 2.616 1.524", "H -0.622 0.384 2.604"], "saddle 3": ["N 2.210 0.650 -1.768", "Si 0.996 -0.350 -0.773", "O 1.760 -0.304 0.650", "O -0.271 0.553 -1.176", "O -0.491 -1.692 0.294", "Si -1.368 -2.946 -0.374", "F 1.256 -1.728 -1.563", "Cl 0.845 1.936 2.482", "O 2.117 3.080 -0.234", "O -2.704 0.467 -0.117", "O -1.447 -0.190 2.259", "H 1.941 0.767 -2.752", "H 2.267 1.602 -1.343", "H 1.504 0.396 1.310", "H -1.185 0.469 -0.779", "H -1.796 -2.570 -1.740", "H -0.512 -4.152 -0.436", "H -2.548 -3.197 0.486", "H -0.765 0.501 2.446", "H 1.514 3.736 -0.617", "H 1.693 2.818 0.614", "H -0.850 -1.225 1.103", "H -2.481 0.329 0.829", "H 3.158 0.257 -1.761", "H -3.124 1.340 -0.160", "H -1.718 -0.547 3.119"], "the products' complex": ["N 1.866 -0.261 0.273", "Si 0.946 0.271 1.893", "O 0.673 1.735 1.151", "O 2.371 -0.033 2.701", "O -1.709 0.637 -1.497", "Si -2.328 1.933 -0.648", "F 0.115 0.717 3.317", "Cl 0.992 0.726 -2.839", "O -0.113 -1.021 1.630", "O 0.601 -2.317 -2.259", "O -1.221 -1.727 -0.570", "H 2.038 -1.270 0.230", "H 1.382 0.002 -0.599", "H -0.500 -2.049 -1.236", "H 2.331 0.118 3.656", "H -3.663 2.263 -1.204", "H -1.426 3.098 -0.785", "H -2.480 1.546 0.773", "H -1.525 -0.826 -0.928", "H 2.785 0.189 0.225", "H -0.838 0.748 -1.979", "H -0.786 -1.123 2.321", "H 0.275 -2.812 -3.028", "H 0.796 -1.406 -2.592", "H -0.752 -1.504 0.312", "H 0.167 2.367 1.681"], "held point 1": ["N 2.037 0.996 -2.501", "Si 1.268 -0.050 -1.210", "O 2.020 0.358 0.129", "O -0.298 0.093 -1.398", "O 0.194 -2.478 0.864", "Si -0.490 -3.577 -0.153", "F 1.755 -1.483 -1.722", "Cl 1.123 1.336 2.808", "O -0.804 3.256 1.240", "O -2.053 1.154 0.145", "O -1.253 -0.636 2.137", "H 3.065 0.915 -2.517", "H 1.711 0.761 -3.450", "H 1.650 0.665 1.010", "H -0.983 0.529 -0.785", "H -1.222 -2.925 -1.270", "H 0.613 -4.400 -0.702", "H -1.447 -4.462 0.565", "H -1.699 -0.089 1.455", "H -0.177 2.740 1.801", "H -1.323 3.785 1.865", "H -0.382 -1.807 1.329", "H -2.901 1.366 -0.274", "H 1.828 1.996 -2.362", "H -1.695 2.003 0.527", "H -0.539 -0.045 2.469"]}, "run_times": ["search by a learned potential (OrbMol-v2) plus a model of solvation (26 atoms): 776 s on 32 vCPUs (AMD EPYC).", "convergence of saddles, with the descents to their ends, by B3LYP-D4 in C-PCM water, in PySCF, 7 runs (26 atoms): 432 to 1,312 s each on 8 vCPUs (AMD EPYC).", "relaxation of the lowest candidates by B3LYP-D4 in C-PCM water, in PySCF, 5 runs (26 atoms): 122 to 1,013 s each on 8 vCPUs (AMD EPYC).", "vibrations by B3LYP-D4 in C-PCM water, in PySCF, 8 runs (26 atoms): 748 to 1,290 s each on 16 vCPUs (AMD EPYC, Intel Xeon).", "def2-TZVPD single points in PySCF, in four functionals in SMD water, and in ωB97M-V also in C-PCM and a vacuum, 17 runs (2 to 26 atoms): 11 to 1,246 s each on 4 vCPUs (AMD EPYC, Intel Xeon).", "search by a learned potential (OrbMol-v2) plus a model of solvation, 2 runs (13 atoms): 108 to 255 s each on 16 vCPUs (AMD EPYC, Intel Xeon).", "relaxation of the lowest candidates by B3LYP-D4 in C-PCM water, in PySCF, 5 runs (2 to 13 atoms): 12 to 258 s each on 4 vCPUs (AMD EPYC).", "vibrations by B3LYP-D4 in C-PCM water, in PySCF, 5 runs (2 to 13 atoms): 7 to 245 s each on 4 vCPUs (AMD EPYC).", "search by a learned potential (OrbMol-v2) plus a model of solvation, 3 runs (2 to 9 atoms): 11 to 216 s each on 4 vCPUs (AMD EPYC)."]}